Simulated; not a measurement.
{"formula": "Mn2FeAl3", "space_group": "P4/mmm", "property": "vacancy", "of": {"defect": "Fe vacancy", "charge": 0}, "method": {"name": "r²SCAN supercell, relaxed in a fixed cell", "program": "dft", "known_error": "In 25 pure metals the vacancy's energy was 0.3 eV from the measured one on average and up to 1.1 eV off; no alloy or metallic compound was checked, and of magnetic compounds only two oxides, whose O vacancies were 0.3 and 0.9 eV too high."}, "notes": ["It is in a ferrimagnetic supercell of 72 atoms that repeats every 9.8 Å.", "In the compound the chemical potential of Fe is at most its element's, and wherever it is lower, the vacancy costs less by as much.", "The remaining notes are on the crystal's structure and ground state.", "r²SCAN puts the magnetic metals Cr, Fe and Co too low in energy beside many of their compounds, so one that has been made can seem unstable, most of all where that element is among its competing phases.", "r²SCAN can give a metal moments that are too large, or that the real one lacks, and can choose the wrong order."], "values": {"formation_energy_with_its_atom_put_in_its_element_eV": 0.91, "the_same_with_no_atom_moved_eV": 1.06, "element_as": "ferromagnetic bcc Fe (space group Im-3m)", "change_of_net_moment_muB": 3.9}, "structure": {"cell": {"a": 2.717, "c": 10.779}, "sites": [["Mn", "2g", 0, 0, 0.3319], ["Fe", "1a", 0, 0, 0], ["Al", "1d", 0.5, 0.5, 0.5], ["Al", "2h", 0.5, 0.5, 0.1657]], "relaxed_in": "r²SCAN", "starting_structure": "a calculated one from the Alexandria database"}, "ground_state": {"method": "r²SCAN", "program": "dft", "energy_above_hull_meV_per_atom": 17, "magnetic_order": "ferrimagnetic"}, "notes_on_the_results": {"notes": ["Relaxing moves the nearest atoms: 8 Al by 0.07 Å inwards; 4 Fe by 0.10 Å outwards.", "A learned potential (PET-OMat) gave DFT its first guess, and found no other low minimum by pushing the atoms around this vacancy."]}, "run_times": {"this_property": ["The learned potential PET-OMat, relaxations of a supercell with a vacancy (71 atoms, 1 defect position): 24 s on 16 vCPUs (AMD EPYC).", "r²SCAN relaxation in a fixed cell, 2 runs (18 k-points, spin-polarised): 71 s (71 atoms, 5 steps) and 81 s (72 atoms, 4 steps) on 16 vCPUs (AMD EPYC).", "r²SCAN single point, 2 runs (6 atoms, spin-polarised): 7 s (216 k-points) and 3.2 min (2,160 k-points) on 4 vCPUs (Intel Xeon).", "r²SCAN single point, 2 runs (71 atoms, spin-polarised): 35 s (18 k-points) and 4.7 min (180 k-points) on 16 vCPUs (AMD EPYC).", "Together these used 2.4 vCPU-hours.", "Its runs, timed or not, include those on the perfect crystal, but not any shared ones behind its element's energy."]}}